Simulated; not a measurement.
{"formula": "BiMg2VO6", "space_group": "Cmcm", "property": "surface energy and band edges", "of": {"face": "(0 1 0)", "termination": "half a plane of O, with BiMg2 at 1.11 Å beneath it as cut"}, "method": {"name": "r²SCAN on a slab, with HSE06 for the band edges that are marked so", "program": "dft", "known_error": "In our tests on ten faces, ionisation energies were on average 0.4 eV off in HSE06 and 0.8 in r²SCAN, and up to 1.1 and 1.7 too low (MgO), and seven faces' affinities 0.3 and 0.4 eV off on average, and up to 0.9 and 1.2; the surface energy is untested."}, "notes": ["The band edges are the crystal's own, and leave out the face's states in the gap.", "The cut leaves half of one plane on each side, and a face that ends in a whole plane can have very different values.", "The cut breaks 9.3 Bi–O (2.22 Å) and 9.3 Mg–O (2.06 Å) bonds per nm², for the two new faces together.", "The slab is bare and stoichiometric. A learned potential (PET-OMat) chose its cut and starting positions, from which r²SCAN relaxed it, with its middle held. A reconstruction may have been missed.", "The remaining notes are on the crystal's structure and ground state.", "With spin–orbit coupling a gap in r²SCAN is usually too narrow, so it needn't be nearer the real one than the gap without."], "caution": "Some of these results are doubtful; see the notes after them.", "values": {"surface_energy_J_per_m2": 1.22, "ionisation_energy_eV": 5.22, "electron_affinity_eV": 1.49, "ionisation_energy_hse06_eV": 5.81, "electron_affinity_hse06_eV": 1.12, "gap_at_face_eV": 1.98, "empty_surface_states_below_conduction_bottom_eV": 1.75, "tensile_surface_stress_averaged_over_directions_N_per_m": -0.7, "outer_atoms_move_out_from_slab_middle_A": {"O": 0.36}}, "structure": {"cell": {"a": 7.909, "b": 12.312, "c": 5.448}, "sites": [["Bi", "4c", 0, 0.0921, 0.25], ["Mg", "8g", 0.1918, 0.4114, 0.25], ["V", "4c", 0, 0.6981, 0.25], ["O", "8e", 0.1693, 0, 0], ["O", "8f", 0, 0.3838, 0.0084], ["O", "8g", 0.1744, 0.7761, 0.25]], "relaxed_in": "r²SCAN", "starting_structure": "a calculated one from the Materials Project", "slab": {"atoms": 60, "thickness_A": 18.5, "surface_cell": {"a": 5.45, "b": 7.91, "gamma": 90.0}}}, "ground_state": {"method": "r²SCAN", "program": "dft", "energy_above_hull_meV_per_atom": 6, "magnetic_order": "none"}, "notes_on_the_results": {"notes": ["Relaxing moves Bi atoms by up to 2.5 Å, so the values are of a face that has rearranged, and may no longer end as it was cut.", "The values leave out spin–orbit coupling, which takes the crystal's gap from 3.73 to 3.42 eV, and can move both band edges.", "Another cut of this face gives 1.17 J/m².", "The remaining notes are on the crystal's structure and ground state.", "Without spin–orbit coupling, a wide gap in r²SCAN of an oxide of Bi is typically within about 10% of the measured edge of absorption."]}, "run_times": {"this_property": ["The learned potential PET-OMat, first guess at the structure, which DFT may not use (20 atoms): 7 s on 4 vCPUs (Intel Xeon).", "The learned potential PET-OMat, screening and relaxations of candidate slabs, 4 runs (at most 128 atoms): from 2.1 min (1 face) to 11 min (13 faces) on 16 vCPUs, summing to 23 min.", "r²SCAN relaxation in a fixed cell, 8 runs (cell with vacuum): from 18 s (40 atoms, 9 k-points, 6 steps) to 2.4 min (120 atoms, 6 k-points, 8 steps) on 16 vCPUs (AMD EPYC), summing to 5.9 min.", "r²SCAN single point, 7 runs (cell with vacuum): from 16 s (80 atoms, 2 k-points) to 68 s (120 atoms, 6 k-points) on 16 vCPUs (AMD EPYC), summing to 3.7 min.", "r²SCAN single point, 8 runs: from 16 s (20 atoms, 48 k-points) to 57 s (40 atoms, 12 k-points, cell with vacuum) on 4 vCPUs (AMD EPYC), summing to 4.5 min.", "r²SCAN single point with band energies, 4 runs (cell with vacuum): from 40 s (60 atoms, 12 k-points, bands at 22 k-points) to 1.9 min (120 atoms, 6 k-points, bands at 17 k-points) on 16 vCPUs (AMD EPYC), summing to 4.7 min.", "r²SCAN single point with band energies (20 atoms, 36 k-points, bands at 1 k-point): 12 s on 4 vCPUs (AMD EPYC).", "HSE06 single point with band energies (20 atoms, 36 k-points, bands at 3 k-points): 32 s on 16 vCPUs (AMD EPYC).", "HSE06 single point, 4 runs (cell with vacuum): from 4.9 min (40 atoms, 6 k-points) to 29 min (80 atoms, 2 k-points) on 16 vCPUs (AMD EPYC), summing to 47 min.", "Together these used 23 vCPU-hours.", "These runs were for 4 cuts of its faces together."]}}